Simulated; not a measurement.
{"material": "amorphous Hf₆₃Y₂₇Si₁₀ oxide", "nominal_atomic_percent": {"Hf": 21.99, "O": 65.1, "Si": 3.49, "Y": 9.42}, "how_its_cells_were_made": "The learned potential PET-MAD-S 1.6 cooled 6 melts of about 100 atoms (starting temperature 4200 to 4500 K) at 93 to 98 K/ps, with its pressure corrected to DFT's, to 45% of their starting temperature, and then to 300 K in a few ps. VASP, in r²SCAN+rVV10 without spin, then relaxed each glass's atoms and volume at 0 K. Springs kept the hot anions from pairing. So fast a quench leaves more disorder than a real glass has, and the composition may really crystallise or unmix.", "cells": 6, "density": {"method": "The volume that VASP's r²SCAN+rVV10 gave after the learned potential's quench.", "known_error": "It was 4% from the measured density (root mean square) in 45 oxide glasses and dense films.", "g_per_cm3": 7.73}, "thermal_conductivity": {"method": "Calculated by the harmonic theory of Allen and Feldman, in r²SCAN+rVV10 without spin, by our plane-wave PAW DFT code. That relaxed each cell's atoms again at its volume, to 0.003 eV/Å, and found its force constants by perturbation theory, at 500 eV and Γ. They were interpolated to 4×4×4 wavevectors, with the long-ranged forces of the Born charges. A mode's diffusivity sums its couplings to the others by the heat flux, and we gave that sum's delta function a Gaussian's standard deviation of 1.1 to 1.2 meV, which is four spacings of the lower half of the modes. The modes have Bose–Einstein statistics, and the structure is frozen at every temperature. Anharmonicity, the long free paths of sound waves, any electrons' heat and a film's interfaces are left out.", "known_error": "It usually reads low, and it failed its check on films. For about 55 bulk oxide glasses at room temperature, it gave a median 0.8 of the measured value, and 0.65 to 1.1 for eight in ten. About a quarter of those were measured as diffusivities, which we multiplied by our own heat capacities. For 19 oxide and nitride films the median was 0.8 too, but that range was 0.5 to 1.6, and it predicted the changes between one laboratory's films no better than assuming none. In–Zn and In–Ga–Zn oxides read 0.45 to 0.75, and no oxide of Hf or Zr could be checked. Other temperatures are nearly unchecked, and the cold values can be much lower still, as Si₃N₄'s was at 100 K.", "numerical_tests": "In tests on three to fourteen oxide cells each, other k-points, a higher cutoff or HSE06 moved the value at 300 K by under 2%. Twice the atoms moved Al₂O₃'s by 2%, and SiO₂'s by −1 ± 8%. VASP's force constants, with our own sum, agreed within 3% in two cells.", "cautions": ["Some of these results are doubtful; see the notes after them."], "at_300_k_w_per_m_k": 0.801, "its_standard_error_over_the_cells": 0.01, "by_cell_at_300_k_w_per_m_k": {"1": 0.83, "2": 0.81, "3": 0.784, "4": 0.76, "5": 0.812, "6": 0.812}, "thermal_diffusivity_at_300_k_mm2_per_s": 0.327, "by_temperature_w_per_m_k": {"100 K": 0.404, "150 K": 0.554, "200 K": 0.666, "250 K": 0.745, "300 K": 0.801, "400 K": 0.871, "500 K": 0.91, "600 K": 0.933}, "notes_on_the_results": {"cautions": ["In cell 4, some interpolated modes away from Γ are imaginary, and are left out."]}}, "minimum_thermal_conductivity": {"method": "Cahill and Pohl's formula, for comparison, with the speeds of sound from Voigt's averages of VASP's r²SCAN+rVV10 elastic constants. For those a learned potential proposed how the ions follow a strain.", "known_error": "For about 75 oxides and nitrides, the value at 300 K was a median 1.0 times the measured one, and 0.7 to 1.6 for eight in ten. Such cells' Young's moduli average about a fifth under the measured ones, so the speeds are probably a tenth low.", "longitudinal_and_transverse_speeds_km_per_s": [4.93, 2.55], "at_300_k_w_per_m_k": 0.92, "at_high_temperature_w_per_m_k": 1.0}, "thermodynamics": {"method": "Our harmonic sums over the same r²SCAN+rVV10 modes of our DFT code, at constant volume.", "known_error": "They weren't checked against measurements. They leave out anharmonicity, expansion, the glass transition and the configurational entropy.", "heat_capacity_j_per_g_k": {"100 K": 0.133, "150 K": 0.199, "200 K": 0.251, "250 K": 0.289, "300 K": 0.317, "400 K": 0.354, "500 K": 0.375, "600 K": 0.388}, "vibrational_entropy_at_300_k_j_per_k_and_mole_of_atoms": 20.0, "zero_point_energy_mev_per_atom": 69.3}, "vibrations": {"method": "Our sums over the same harmonic r²SCAN+rVV10 modes and Allen–Feldman diffusivities of our DFT code, with the cells pooled. A participation ratio is 1 where all atoms share a mode's energy equally.", "known_error": "They weren't checked against measurements. In four cells of various glasses, VASP's wavenumbers agreed within about 5 cm⁻¹ (root mean square). So small a cell describes the lowest band poorly, and overstates a localised mode's participation ratio.", "columns": ["per cent of the modes", "their mean diffusivity in mm²/s", "per cent of the conductivity at 300 K", "their mean participation ratio at Γ", "per cent of the infrared intensity at Γ, by the Born charges of every cell"], "by_wavenumber_per_cm": {"0 to 100": [9.2, 0.559, 20.8, 0.23, 0.9], "100 to 200": [19.3, 0.367, 27.8, 0.29, 5.3], "200 to 300": [15.7, 0.262, 14.9, 0.35, 16.9], "300 to 400": [13.8, 0.284, 12.6, 0.34, 27.8], "400 to 500": [13.5, 0.291, 11.0, 0.32, 20.4], "500 to 600": [12.1, 0.271, 7.8, 0.3, 11.1], "600 to 700": [7.0, 0.271, 3.7, 0.24, 5.3], "700 to 800": [4.4, 0.149, 1.1, 0.14, 3.1], "800 to 900": [1.8, 0.043, 0.1, 0.05, 2.1], "900 to 1000": [2.1, 0.074, 0.1, 0.05, 4.8], "1000 to 1100": [0.9, 0.082, 0.1, 0.04, 2.3]}}, "dielectric_response": {"method": "Perturbation theory in r²SCAN+rVV10 by our DFT code, on a shifted 2×2×2 mesh, with the ions' part from the harmonic modes at Γ. One soft mode can dominate that part in a cell, so these are medians over every cell.", "known_error": "These weren't themselves checked against measurements. In 356 oxide cells both constants were a median 2% above those of a method in VASP, whose static constant erred by about 25% against measured oxides. That one was 1.6 to 1.8 times too high for five of nine films with much La or Zr, and only 0.4 to 0.6 of the four highest measured constants, those of Nb₂O₅, SrTa₂O₆, LaLuO₃ and a bismuth borate.", "electronic_dielectric_constant": 4.06, "static_dielectric_constant": 18.4, "mean_born_charges_e": {"Hf": 4.83, "O": -2.39, "Si": 3.47, "Y": 3.91}}, "run_times": ["r²SCAN+rVV10 relaxation, perturbation theory with a field and Allen–Feldman sums in our DFT code, 6 runs (98 to 103 atoms): 543 to 891 s each on 16 vCPUs (AMD EPYC)."]}